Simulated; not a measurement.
{"formula": "Sr4BiPO", "space_group": "I4mm", "property": "large polarons", "method": {"name": "r²SCAN+rVV10, by Fröhlich's model and Feynman's solution of it, from the band masses, the Born charges and the vibrations at Γ, with the response to a field in r²SCAN", "program": "dft", "known_error": "In our tests on six simple semiconductors and halides, the electrons' coupling lay within 20% of the value that follows from measurements in five (listed by Devreese, arXiv:cond-mat/0004497) and was half of it in CuCl (whose measured phonon we took from memory), and holes, edges of d or f bands and compounds of Pb, Bi or Po weren't tested."}, "notes": ["Spin–orbit coupling is left out. Where an edge is made of the levels of Bi, other than s levels, it can change that carrier's mass severalfold, and the other values change with the mass.", "Masses are in electron masses, at the polar phonons' energy from each band edge, and α is the Fröhlich coupling. The model leaves out short-range forces, which can trap a carrier whatever its α.", "Here k is in the reciprocal vectors of the cell that is given.", "The remaining notes are on the crystal's structure and ground state.", "Without spin–orbit coupling, the gap in r²SCAN+rVV10 of a compound of Pb, Bi or Po can be far wider than the real one, as it is in PbTe and Bi₂Te₃.", "With spin–orbit coupling a gap in r²SCAN+rVV10 is usually too narrow, so it needn't be nearer the real one than the gap without."], "caution": "Some of these results are doubtful; see the notes after them.", "structure": {"cell": {"a": 4.863, "c": 17.161}, "sites": [["Sr", "2a", 0, 0, 0], ["Sr", "2a", 0, 0, 0.3554], ["Sr", "4b", 0, 0.5, 0.1578], ["Bi", "2a", 0, 0, 0.8043], ["P", "2a", 0, 0, 0.5336], ["O", "2a", 0, 0, 0.142]], "relaxed_in": "r²SCAN+rVV10", "starting_structure": "a calculated one from the Alexandria database"}, "values": {"electron_frohlich_coupling": 1.16, "electron_polaron_binding_meV": 30, "electron_polaron_mass_m_e": 0.35, "hole_frohlich_coupling": 1.8, "hole_polaron_binding_meV": 48, "hole_polaron_mass_m_e": null, "mean_longitudinal_polar_phonon_meV": 25}, "ground_state": {"method": "r²SCAN+rVV10", "program": "dft", "energy_above_hull_meV_per_atom": 3, "magnetic_order": "none"}, "notes_on_the_results": {"notes": ["ε∞ is 7.16 and ε₀ is 20.7, and 1/ε∞ − 1/ε₀, as a mean over directions, is 0.0901. The longitudinal polar modes that screen most lie between 9 and 45 meV. One mean stands for them only roughly.", "Electrons, at the zone-boundary point k = (0, 0, 1): the conductivity mass is 0.28, and α uses ⟨√m⟩² = 0.30. Summed over the polar modes, α is 1.16, and with a mean phonon of 26 meV the length √(ħ/2mω) is 22.2 Å. The polaron is bound by 30.3 meV, and its mass is 0.35. With the band's anisotropy, the coupling adds to the polaron's mass, to first order, as α = 1.36 would in a round band. By direction and band, the masses run from about 0.19 to 0.96 or more, so one mass stands for them only roughly.", "Holes, at Γ: the conductivity mass is 0.47, and α uses ⟨√m⟩² = 0.75, over 2 bands. Summed over the polar modes, α is 1.80, and with a mean phonon of 26 meV the length √(ħ/2mω) is 14.0 Å. The polaron is bound by 47.8 meV, and its mass is 0.76. With the band's anisotropy, the coupling adds to the polaron's mass, to first order, as α = 2.45 would in a round band. The bands' mixing, which is left out, would make the polaron heavier. By direction and band, the masses run from about 0.13 to 26 or more, so one mass stands for them only roughly. The band is no ellipsoid, and by a rough estimate its warping could change the polaron's mass by over a fifth. So the polaron's mass counts as no value. At the zone-boundary point k = (0, 0, 1) the valence bands are within 0.03 eV of this edge, which a parabola with that conductivity mass wouldn't be, so the holes' values are rough.", "Each band within 0.12 eV of an edge is calculated out to 0.4 Å⁻¹ from it, and interpolated smoothly between the calculated directions. The conductivity mass is from the carriers' mean squared speed in those bands, by Boltzmann's weights. Their kT is set to two fifths of the phonons' energy, so that a parabolic band's current would be carried at that energy.", "For the coupling and the range of masses, a band is taken as a parabola in each direction, which understates α and the polaron's mass where it flattens further out. Where it doesn't reach the phonons' energy, the parabola is fitted where it comes nearest to that, and is rough. In the coupling, a split-off band counts by its Boltzmann factor at 300 K, or is left out if it's over 0.04 eV away and flat in some direction. A polaron's mass is the conductivity mass times the factor that Feynman's whole solution gives for the ellipsoid that best fits its band.", "With so narrow a calculated gap, ε∞ and a light band's mass can be far off, and the polarons' values with them."]}, "run_times": {"this_property": ["r²SCAN+rVV10 finite-difference Γ-point phonons with their ground state (7 atoms, 147 k-points): 52 s on 16 vCPUs (AMD EPYC).", "r²SCAN DFPT permittivity and Born charges with their ground state (7 atoms, 147 k-points, 1,176-point k-mesh for the density and further k-points of its own for the field's response): 52 s on 16 vCPUs (AMD EPYC).", "r²SCAN+rVV10 single point with band energies, 2 runs (7 atoms, 75 k-points, bands at 49 k-points): 20 to 21 s each on 4 vCPUs (AMD EPYC).", "r²SCAN+rVV10 single point with band energies (7 atoms, 75 k-points, bands at 169 k-points): 45 s on 4 vCPUs (Intel Xeon).", "Together these used 33 vCPU-minutes."]}}